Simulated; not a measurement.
{"material": "amorphous Hf₀.₆Sc₀.₄O₁.₃₁N₀.₃₃ on 4H-SiC", "family": "amorphous insulators on GaN and silicon carbide", "design": {"channel": "4H-SiC", "host": "Hf", "guest": "Sc", "share": 0.4, "nitrogen": 0.2}, "what": "one periodic stack of amorphous Hf₀.₆Sc₀.₄O₁.₃₁N₀.₃₃ and 4H-SiC(0001), with two interfaces", "formula": "Hf23Sc15C120H24N15O58Si120", "method": "Quenched from the melt with the learned potential PET-MAD, and partly relaxed in r²SCAN with the channel's inner planes held. The barriers use this stack's line-up, HSE06 edges for the channel, and dielectric-dependent PBE0 edges for the vibrating glass. The channel is two mirrored halves, whose backs are capped with hydrogen and face each other across a gap.", "check_against_measurements": {"summary": "Barriers for holes were compared with 18 photoemission values from three groups, mostly of simple oxides on GaN. A change of insulator within one group's values was 0.63 eV off, against 1.03 eV for predicting no change, but among the metal oxides alone it was hardly better than predicting no change. Barriers for electrons failed the same check (1.6 eV off, no better than no change), and oxynitrides, the interface's own dipole and the other properties are unchecked.", "properties": {"barrier for holes": {"bar": "missed, with an error in a change of 0.63 eV, where 0.5 was allowed and predicting no change gives 1.03", "least_change_taken_as_resolved": "0.65 eV"}}, "failed": {"barrier for electrons": "an error in a change of 1.63 eV, against a bar of 0.50 and 1.60 for predicting no change"}}, "known_limit": "Against 12 measured cases on GaN and SiC, ten of this method's conduction edges were within about 0.8 eV, as often high as low. MgO's was about 3 eV too low, and that of an oxide of Al and Ti 1.5 eV too high. So a change in the barrier for electrons between insulators was no better than predicting none.", "caveats": ["By our own rule, a cell is partly crystallised if its cations' strongest Bragg peak is over half a perfect crystal's. Glassy ones have 0.15 to 0.4 of it, and some lie between.", "The hybrid's gaps of these glasses can miss those of real films by about 2 eV either way. Silica's is 9.9 eV against a measured 8.9 (Afanas'ev and Stesmans, 2000), and MgO's barriers on GaN are 2.3 eV for holes and 0.1 for electrons, against a measured 1.2 and 2.8 (Supardan and colleagues, 2019)."], "against_photoemission": "This very pair wasn't compared. In the check's HfO₂ on 4H-SiC, the insulator's conduction edge over the channel's valence edge is 0.23 eV above one group's measured value, and the barrier for holes is 0.57 eV above one group's measured value. Nitrogen moves the valence edge, and this design may miss by another amount.", "quench_ps": 13.8, "partly_crystallised": false, "strongest_bragg_peak_of_the_cations": 0.286, "barriers_ev": {"electrons": 0.26, "holes": 1.183}, "r2scan_gap_at_one_k_point_ev": 2.635, "largest_force_left_ev_angstrom": 0.056, "structure_from_learned_potential": {"lattice_angstrom": [[9.228, 5.328, 0.0], [-9.228, 5.328, 0.0], [0.0, 0.0, 43.736]], "sites_fractional": [["Si", 0.9992, 0.5009, 0.6265], ["Si", 0.165, 0.8337, 0.627], ["Si", 0.0017, 0.0032, 0.6273], ["Si", 0.1669, 0.337, 0.6258], ["Si", 0.3358, 0.6691, 0.6265], ["Si", 0.3303, 0.1693, 0.6282], ["Si", 0.4972, 0.4961, 0.6249], ["Si", 0.6648, 0.8317, 0.6255], ["Si", 0.5018, 0.0007, 0.6276], ["Si", 0.664, 0.3313, 0.6278], ["Si", 0.8314, 0.667, 0.6257], ["Si", 0.8308, 0.1644, 0.6262], ["C", 0.167, 0.6673, 0.6128], ["C", 0.3333, 0.0017, 0.6143], ["C", 0.1665, 0.1695, 0.6122], ["C", 0.3329, 0.5018, 0.6118], ["C", 0.4999, 0.8347, 0.612], ["C", 0.4978, 0.3307, 0.6121], ["C", 0.6643, 0.6652, 0.6119], ["C", 0.8329, 0.9988, 0.6126], ["C", 0.6657, 0.1657, 0.6123], ["C", 0.8324, 0.4997, 0.6125], ["C", 1.0, 0.8352, 0.6125], ["C", 0.9982, 0.3336, 0.6127], ["Si", 0.1666, 0.6668, 0.5692], ["Si", 0.3335, 0.0007, 0.5698], ["Si", 0.1669, 0.1673, 0.5691], ["Si", 0.3331, 0.5002, 0.5687], ["Si", 0.4999, 0.8338, 0.5689], ["Si", 0.4994, 0.3323, 0.5691], ["Si", 0.6662, 0.6663, 0.5687], ["Si", 0.8333, 0.9998, 0.5691], ["Si", 0.6662, 0.1663, 0.5692], ["Si", 0.8331, 0.4997, 0.5692], ["Si", 0.0003, 0.8339, 0.5692], ["Si", 0.9994, 0.3333, 0.5691], ["C", 0.1667, 0.5, 0.5548], ["C", 0.3333, 0.8333, 0.5548], ["C", 0.1667, 1.0, 0.5548], ["C", 0.3333, 0.3333, 0.5548], ["C", 0.5, 0.6667, 0.5548], ["C", 0.5, 0.1667, 0.5548], ["C", 0.6667, 0.5, 0.5548], ["C", 0.8333, 0.8333, 0.5548], ["C", 0.6667, 1.0, 0.5548], ["C", 0.8333, 0.3333, 0.5548], ["C", 0.0, 0.6667, 0.5548], ["C", 0.0, 0.1667, 0.5548], ["Si", 0.1667, 0.5, 0.5114], ["Si", 0.3333, 0.8333, 0.5114], ["Si", 0.1667, 1.0, 0.5114], ["Si", 0.3333, 0.3333, 0.5114], ["Si", 0.5, 0.6667, 0.5114], ["Si", 0.5, 0.1667, 0.5114], ["Si", 0.6667, 0.5, 0.5114], ["Si", 0.8333, 0.8333, 0.5114], ["Si", 0.6667, 1.0, 0.5114], ["Si", 0.8333, 0.3333, 0.5114], ["Si", 0.0, 0.6667, 0.5114], ["Si", 0.0, 0.1667, 0.5114], ["C", 0.1667, 0.6667, 0.497], ["C", 0.3333, 0.0, 0.497], ["C", 0.1667, 0.1667, 0.497], ["C", 0.3333, 0.5, 0.497], ["C", 0.5, 0.8333, 0.497], ["C", 0.5, 0.3333, 0.497], ["C", 0.6667, 0.6667, 0.497], ["C", 0.8333, 0.0, 0.497], ["C", 0.6667, 0.1667, 0.497], ["C", 0.8333, 0.5, 0.497], ["C", 0.0, 0.8333, 0.497], ["C", 0.0, 0.3333, 0.497], ["Si", 0.1667, 0.6667, 0.4539], ["Si", 0.3333, 0.0, 0.4539], ["Si", 0.1667, 0.1667, 0.4539], ["Si", 0.3333, 0.5, 0.4539], ["Si", 0.5, 0.8333, 0.4539], ["Si", 0.5, 0.3333, 0.4539], ["Si", 0.6667, 0.6667, 0.4539], ["Si", 0.8333, 0.0, 0.4539], ["Si", 0.6667, 0.1667, 0.4539], ["Si", 0.8333, 0.5, 0.4539], ["Si", 0.0, 0.8333, 0.4539], ["Si", 0.0, 0.3333, 0.4539], ["C", 1.0, 0.5, 0.4396], ["C", 0.1667, 0.8333, 0.4396], ["C", 0.0, 0.0, 0.4396], ["C", 0.1667, 0.3333, 0.4396], ["C", 0.3333, 0.6667, 0.4396], ["C", 0.3333, 0.1667, 0.4396], ["C", 0.5, 0.5, 0.4396], ["C", 0.6667, 0.8333, 0.4396], ["C", 0.5, 1.0, 0.4396], ["C", 0.6667, 0.3333, 0.4396], ["C", 0.8333, 0.6667, 0.4396], ["C", 0.8333, 0.1667, 0.4396], ["Si", 1.0, 0.5, 0.3963], ["Si", 0.1667, 0.8333, 0.3963], ["Si", 0.0, 0.0, 0.3963], ["Si", 0.1667, 0.3333, 0.3963], ["Si", 0.3333, 0.6667, 0.3963], ["Si", 0.3333, 0.1667, 0.3963], ["Si", 0.5, 0.5, 0.3963], ["Si", 0.6667, 0.8333, 0.3963], ["Si", 0.5, 1.0, 0.3963], ["Si", 0.6667, 0.3333, 0.3963], ["Si", 0.8333, 0.6667, 0.3963], ["Si", 0.8333, 0.1667, 0.3963], ["C", 0.1667, 0.6667, 0.3819], ["C", 0.3333, 0.0, 0.3819], ["C", 0.1667, 0.1667, 0.3819], ["C", 0.3333, 0.5, 0.3819], ["C", 0.5, 0.8333, 0.3819], ["C", 0.5, 0.3333, 0.3819], ["C", 0.6667, 0.6667, 0.3819], ["C", 0.8333, 0.0, 0.3819], ["C", 0.6667, 0.1667, 0.3819], ["C", 0.8333, 0.5, 0.3819], ["C", 0.0, 0.8333, 0.3819], ["C", 0.0, 0.3333, 0.3819], ["H", 0.1667, 0.6667, 0.3574], ["H", 0.3333, 0.0, 0.3574], ["H", 0.1667, 0.1667, 0.3574], ["H", 0.3333, 0.5, 0.3574], ["H", 0.5, 0.8333, 0.3574], ["H", 0.5, 0.3333, 0.3574], ["H", 0.6667, 0.6667, 0.3574], ["H", 0.8333, 0.0, 0.3574], ["H", 0.6667, 0.1667, 0.3574], ["H", 0.8333, 0.5, 0.3574], ["H", 0.0, 0.8333, 0.3574], ["H", 0.0, 0.3333, 0.3574], ["Si", 0.0018, 0.5039, 0.0], ["Si", 0.1681, 0.8355, 0.9983], ["Si", 0.0014, 0.9993, 0.0004], ["Si", 0.1659, 0.3332, 0.999], ["Si", 0.3314, 0.6678, 0.9995], ["Si", 0.336, 0.1705, 0.0009], ["Si", 0.501, 0.5034, 0.9985], ["Si", 0.6675, 0.8409, 0.9986], ["Si", 0.4998, 0.0035, 1.0], ["Si", 0.6693, 0.3359, 0.0001], ["Si", 0.8342, 0.6683, 0.9997], ["Si", 0.8365, 0.1715, 0.9998], ["C", 0.1673, 0.6694, 0.0142], ["C", 0.3338, 0.0028, 0.0138], ["C", 0.1682, 0.1686, 0.0142], ["C", 0.3334, 0.5002, 0.0131], ["C", 0.4997, 0.8361, 0.0138], ["C", 0.5023, 0.3377, 0.0139], ["C", 0.6665, 0.6711, 0.0125], ["C", 0.8348, 0.0031, 0.0135], ["C", 0.668, 0.1685, 0.014], ["C", 0.8339, 0.5014, 0.0143], ["C", 0.0009, 0.8336, 0.0143], ["C", 0.0022, 0.3366, 0.0139], ["Si", 0.1666, 0.6672, 0.0573], ["Si", 0.3331, 0.0001, 0.0574], ["Si", 0.167, 0.1671, 0.0576], ["Si", 0.3333, 0.4998, 0.057], ["Si", 0.5, 0.8338, 0.0573], ["Si", 0.5004, 0.3344, 0.0575], ["Si", 0.6664, 0.6676, 0.0569], ["Si", 0.8332, 0.0002, 0.0573], ["Si", 0.6669, 0.1669, 0.0575], ["Si", 0.8336, 0.5003, 0.0575], ["Si", 0.0003, 0.8331, 0.0574], ["Si", 0.0006, 0.334, 0.0574], ["C", 0.1667, 0.5, 0.0718], ["C", 0.3333, 0.8333, 0.0718], ["C", 0.1667, 1.0, 0.0718], ["C", 0.3333, 0.3333, 0.0718], ["C", 0.5, 0.6667, 0.0718], ["C", 0.5, 0.1667, 0.0718], ["C", 0.6667, 0.5, 0.0718], ["C", 0.8333, 0.8333, 0.0718], ["C", 0.6667, 1.0, 0.0718], ["C", 0.8333, 0.3333, 0.0718], ["C", 0.0, 0.6667, 0.0718], ["C", 0.0, 0.1667, 0.0718], ["Si", 0.1667, 0.5, 0.1151], ["Si", 0.3333, 0.8333, 0.1151], ["Si", 0.1667, 1.0, 0.1151], ["Si", 0.3333, 0.3333, 0.1151], ["Si", 0.5, 0.6667, 0.1151], ["Si", 0.5, 0.1667, 0.1151], ["Si", 0.6667, 0.5, 0.1151], ["Si", 0.8333, 0.8333, 0.1151], ["Si", 0.6667, 1.0, 0.1151], ["Si", 0.8333, 0.3333, 0.1151], ["Si", 0.0, 0.6667, 0.1151], ["Si", 0.0, 0.1667, 0.1151], ["C", 0.1667, 0.6667, 0.1296], ["C", 0.3333, 0.0, 0.1296], ["C", 0.1667, 0.1667, 0.1296], ["C", 0.3333, 0.5, 0.1296], ["C", 0.5, 0.8333, 0.1296], ["C", 0.5, 0.3333, 0.1296], ["C", 0.6667, 0.6667, 0.1296], ["C", 0.8333, 0.0, 0.1296], ["C", 0.6667, 0.1667, 0.1296], ["C", 0.8333, 0.5, 0.1296], ["C", 0.0, 0.8333, 0.1296], ["C", 0.0, 0.3333, 0.1296], ["Si", 0.1667, 0.6667, 0.1727], ["Si", 0.3333, 0.0, 0.1727], ["Si", 0.1667, 0.1667, 0.1727], ["Si", 0.3333, 0.5, 0.1727], ["Si", 0.5, 0.8333, 0.1727], ["Si", 0.5, 0.3333, 0.1727], ["Si", 0.6667, 0.6667, 0.1727], ["Si", 0.8333, 0.0, 0.1727], ["Si", 0.6667, 0.1667, 0.1727], ["Si", 0.8333, 0.5, 0.1727], ["Si", 0.0, 0.8333, 0.1727], ["Si", 0.0, 0.3333, 0.1727], ["C", 1.0, 0.5, 0.187], ["C", 0.1667, 0.8333, 0.187], ["C", 0.0, 0.0, 0.187], ["C", 0.1667, 0.3333, 0.187], ["C", 0.3333, 0.6667, 0.187], ["C", 0.3333, 0.1667, 0.187], ["C", 0.5, 0.5, 0.187], ["C", 0.6667, 0.8333, 0.187], ["C", 0.5, 1.0, 0.187], ["C", 0.6667, 0.3333, 0.187], ["C", 0.8333, 0.6667, 0.187], ["C", 0.8333, 0.1667, 0.187], ["Si", 1.0, 0.5, 0.2303], ["Si", 0.1667, 0.8333, 0.2303], ["Si", 0.0, 0.0, 0.2303], ["Si", 0.1667, 0.3333, 0.2303], ["Si", 0.3333, 0.6667, 0.2303], ["Si", 0.3333, 0.1667, 0.2303], ["Si", 0.5, 0.5, 0.2303], ["Si", 0.6667, 0.8333, 0.2303], ["Si", 0.5, 1.0, 0.2303], ["Si", 0.6667, 0.3333, 0.2303], ["Si", 0.8333, 0.6667, 0.2303], ["Si", 0.8333, 0.1667, 0.2303], ["C", 0.1667, 0.6667, 0.2447], ["C", 0.3333, 0.0, 0.2447], ["C", 0.1667, 0.1667, 0.2447], ["C", 0.3333, 0.5, 0.2447], ["C", 0.5, 0.8333, 0.2447], ["C", 0.5, 0.3333, 0.2447], ["C", 0.6667, 0.6667, 0.2447], ["C", 0.8333, 0.0, 0.2447], ["C", 0.6667, 0.1667, 0.2447], ["C", 0.8333, 0.5, 0.2447], ["C", 0.0, 0.8333, 0.2447], ["C", 0.0, 0.3333, 0.2447], ["H", 0.1667, 0.6667, 0.2692], ["H", 0.3333, 0.0, 0.2692], ["H", 0.1667, 0.1667, 0.2692], ["H", 0.3333, 0.5, 0.2692], ["H", 0.5, 0.8333, 0.2692], ["H", 0.5, 0.3333, 0.2692], ["H", 0.6667, 0.6667, 0.2692], ["H", 0.8333, 0.0, 0.2692], ["H", 0.6667, 0.1667, 0.2692], ["H", 0.8333, 0.5, 0.2692], ["H", 0.0, 0.8333, 0.2692], ["H", 0.0, 0.3333, 0.2692], ["O", 0.343, 0.1827, 0.962], ["N", 0.8934, 0.7368, 0.8969], ["N", 0.6273, 0.9481, 0.7841], ["Hf", 0.6011, 0.0992, 0.7541], ["Sc", 0.8192, 0.3259, 0.6898], ["Sc", 0.3335, 0.8869, 0.697], ["O", 0.2569, 0.9578, 0.7299], ["N", 0.1179, 0.2755, 0.8457], ["Hf", 0.3336, 0.9351, 0.9266], ["Hf", 0.781, 0.4223, 0.8107], ["Sc", 0.6807, 0.9903, 0.6925], ["O", 0.5252, 0.2083, 0.7297], ["O", 0.0006, 0.5056, 0.9622], ["O", 0.252, 0.7474, 0.786], ["O", 0.4904, 0.4888, 0.6626], ["O", 0.6424, 0.4288, 0.8961], ["O", 0.1771, 0.7702, 0.9009], ["O", 0.0016, 0.5035, 0.6654], ["O", 0.1436, 0.9438, 0.7844], ["Hf", 0.9316, 0.1275, 0.8684], ["Hf", 0.4474, 0.231, 0.8665], ["O", 0.9455, 0.4973, 0.9064], ["N", 0.6594, 0.3233, 0.6663], ["Hf", 0.2774, 0.9178, 0.8169], ["Hf", 0.2881, 0.4261, 0.8718], ["Hf", 0.974, 0.6716, 0.6924], ["O", 0.1642, 0.689, 0.7157], ["O", 0.3328, 0.6637, 0.9624], ["O", 0.1027, 0.4047, 0.7783], ["O", 0.8378, 0.1796, 0.962], ["N", 0.4948, 0.8702, 0.909], ["Sc", 0.6696, 0.0392, 0.934], ["Hf", 0.518, 0.34, 0.9351], ["Sc", 0.7839, 0.3528, 0.88], ["Hf", 0.5373, 0.7636, 0.7594], ["O", 0.1673, 0.3486, 0.6639], ["N", 0.721, 0.0054, 0.8496], ["O", 0.3437, 0.6716, 0.6643], ["Hf", 0.5534, 0.645, 0.6943], ["O", 0.153, 0.3173, 0.9609], ["Hf", 0.0702, 0.8827, 0.8726], ["O", 0.4383, 0.916, 0.8408], ["O", 0.3024, 0.6163, 0.8518], ["O", 0.1585, 0.8234, 0.665], ["O", 0.8628, 0.4895, 0.7176], ["O", 0.5145, 0.6265, 0.8935], ["N", 0.2807, 0.2651, 0.7837], ["Sc", 0.5037, 0.3213, 0.6938], ["O", 0.9579, 0.5787, 0.7829], ["N", 0.3896, 0.5986, 0.7236], ["O", 0.4812, 0.152, 0.9083], ["Hf", 0.1216, 0.7783, 0.7561], ["O", 0.7711, 0.2392, 0.7863], ["O", 0.0141, 0.1553, 0.9097], ["O", 0.9446, 0.0528, 0.7853], ["O", 0.1185, 0.7583, 0.8423], ["Sc", 0.9434, 0.2211, 0.7569], ["Sc", 0.1179, 0.5551, 0.8073], ["O", 0.6278, 0.7205, 0.8412], ["Hf", 0.7009, 0.6256, 0.8764], ["O", 0.7751, 0.1679, 0.7245], ["O", 0.1688, 0.4627, 0.9019], ["N", 0.7124, 0.733, 0.7776], ["Sc", 0.9978, 0.3481, 0.9323], ["Sc", 0.4905, 0.6959, 0.9362], ["Hf", 0.9908, 0.6759, 0.9347], ["O", 0.6561, 0.8255, 0.6635], ["N", 0.9625, 0.9682, 0.8473], ["O", 0.7518, 0.5678, 0.8367], ["Sc", 0.3394, 0.1466, 0.757], ["Sc", 0.7795, 0.8972, 0.8163], ["O", 0.6931, 0.8317, 0.7221], ["O", 0.3198, 0.1793, 0.6661], ["O", 0.6612, 0.3345, 0.9623], ["O", 0.8099, 0.203, 0.9005], ["Hf", 0.1372, 0.1318, 0.8164], ["O", 0.6597, 0.8563, 0.9603], ["N", 0.1731, 0.8335, 0.9593], ["O", 0.3079, 0.2716, 0.7221], ["O", 0.8387, 0.6623, 0.9626], ["O", 0.8344, 0.6728, 0.663], ["O", 0.3425, 0.3078, 0.9032], ["O", 0.449, 0.071, 0.7871], ["O", 0.5004, 0.0116, 0.9618], ["Hf", 0.5098, 0.8018, 0.8661], ["O", 0.4169, 0.5808, 0.7858], ["O", 0.6168, 0.5248, 0.7161], ["N", 0.6324, 0.4277, 0.7831], ["O", 0.9749, 0.0769, 0.7252], ["Hf", 0.2785, 0.4147, 0.7558], ["O", 0.0151, 0.0212, 0.6643], ["Sc", 0.7615, 0.5548, 0.749], ["Hf", 0.6243, 0.0781, 0.8216], ["Hf", 0.5682, 0.5426, 0.808], ["O", 0.5073, 0.9194, 0.7253], ["O", 0.5034, 0.5019, 0.9596], ["Hf", 0.1333, 0.1862, 0.6937], ["O", 0.8246, 0.1589, 0.6642], ["O", 0.0112, 0.0021, 0.9632], ["O", 0.9542, 0.4538, 0.8431], ["O", 0.1913, 0.0115, 0.908], ["O", 0.4544, 0.4136, 0.8467], ["O", 0.1031, 0.3464, 0.7217], ["N", 0.9437, 0.7631, 0.7316], ["Hf", 0.1565, 0.1445, 0.9356], ["Hf", 0.8743, 0.8917, 0.7494], ["N", 0.6329, 0.2579, 0.8435], ["Sc", 0.2023, 0.5327, 0.6959], ["Sc", 0.116, 0.5931, 0.8759], ["N", 0.2706, 0.075, 0.8433], ["O", 0.5061, 0.9889, 0.6657]]}, "structure_after_r2scan": {"lattice_angstrom": [[9.228, 5.328, 0.0], [-9.228, 5.328, 0.0], [0.0, 0.0, 43.736]], "sites_fractional": [["Si", 0.9989, 0.4983, 0.6263], ["Si", 0.1643, 0.8312, 0.6273], ["Si", 0.001, 0.0014, 0.6274], ["Si", 0.1668, 0.3349, 0.6259], ["Si", 0.334, 0.6692, 0.6265], ["Si", 0.3302, 0.167, 0.6281], ["Si", 0.4971, 0.4948, 0.6255], ["Si", 0.6642, 0.8289, 0.6255], ["Si", 0.5031, 0.9991, 0.6277], ["Si", 0.6649, 0.3297, 0.6281], ["Si", 0.8313, 0.6655, 0.6264], ["Si", 0.831, 0.1621, 0.6262], ["C", 0.1655, 0.6657, 0.6125], ["C", 0.3334, 0.9995, 0.6145], ["C", 0.1663, 0.1677, 0.6123], ["C", 0.333, 0.5013, 0.6123], ["C", 0.4999, 0.833, 0.6119], ["C", 0.498, 0.3295, 0.6124], ["C", 0.6645, 0.6632, 0.6121], ["C", 0.8323, 0.9966, 0.6125], ["C", 0.6662, 0.1645, 0.6123], ["C", 0.8325, 0.4989, 0.6127], ["C", 0.9995, 0.8336, 0.6129], ["C", 0.9982, 0.3314, 0.6126], ["Si", 0.1662, 0.6665, 0.5692], ["Si", 0.3336, 0.0002, 0.5699], ["Si", 0.1668, 0.1669, 0.5692], ["Si", 0.3332, 0.5003, 0.569], ["Si", 0.5, 0.8335, 0.569], ["Si", 0.4995, 0.3321, 0.5693], ["Si", 0.6663, 0.6659, 0.5689], ["Si", 0.8331, 0.9993, 0.5691], ["Si", 0.6662, 0.166, 0.5693], ["Si", 0.833, 0.4996, 0.5694], ["Si", 0.0001, 0.8335, 0.5694], ["Si", 0.9994, 0.3329, 0.5691], ["C", 0.1667, 0.5, 0.5548], ["C", 0.3333, 0.8333, 0.5548], ["C", 0.1667, 1.0, 0.5548], ["C", 0.3333, 0.3333, 0.5548], ["C", 0.5, 0.6667, 0.5548], ["C", 0.5, 0.1667, 0.5548], ["C", 0.6667, 0.5, 0.5548], ["C", 0.8333, 0.8333, 0.5548], ["C", 0.6667, 1.0, 0.5548], ["C", 0.8333, 0.3333, 0.5548], ["C", 0.0, 0.6667, 0.5548], ["C", 0.0, 0.1667, 0.5548], ["Si", 0.1667, 0.5, 0.5114], ["Si", 0.3333, 0.8333, 0.5114], ["Si", 0.1667, 1.0, 0.5114], ["Si", 0.3333, 0.3333, 0.5114], ["Si", 0.5, 0.6667, 0.5114], ["Si", 0.5, 0.1667, 0.5114], ["Si", 0.6667, 0.5, 0.5114], ["Si", 0.8333, 0.8333, 0.5114], ["Si", 0.6667, 1.0, 0.5114], ["Si", 0.8333, 0.3333, 0.5114], ["Si", 0.0, 0.6667, 0.5114], ["Si", 0.0, 0.1667, 0.5114], ["C", 0.1667, 0.6667, 0.497], ["C", 0.3333, 0.0, 0.497], ["C", 0.1667, 0.1667, 0.497], ["C", 0.3333, 0.5, 0.497], ["C", 0.5, 0.8333, 0.497], ["C", 0.5, 0.3333, 0.497], ["C", 0.6667, 0.6667, 0.497], ["C", 0.8333, 0.0, 0.497], ["C", 0.6667, 0.1667, 0.497], ["C", 0.8333, 0.5, 0.497], ["C", 0.0, 0.8333, 0.497], ["C", 0.0, 0.3333, 0.497], ["Si", 0.1667, 0.6667, 0.4539], ["Si", 0.3333, 0.0, 0.4539], ["Si", 0.1667, 0.1667, 0.4539], ["Si", 0.3333, 0.5, 0.4539], ["Si", 0.5, 0.8333, 0.4539], ["Si", 0.5, 0.3333, 0.4539], ["Si", 0.6667, 0.6667, 0.4539], ["Si", 0.8333, 0.0, 0.4539], ["Si", 0.6667, 0.1667, 0.4539], ["Si", 0.8333, 0.5, 0.4539], ["Si", 0.0, 0.8333, 0.4539], ["Si", 0.0, 0.3333, 0.4539], ["C", 1.0, 0.5, 0.4396], ["C", 0.1667, 0.8333, 0.4396], ["C", 0.0, 0.0, 0.4396], ["C", 0.1667, 0.3333, 0.4396], ["C", 0.3333, 0.6667, 0.4396], ["C", 0.3333, 0.1667, 0.4396], ["C", 0.5, 0.5, 0.4396], ["C", 0.6667, 0.8333, 0.4396], ["C", 0.5, 1.0, 0.4396], ["C", 0.6667, 0.3333, 0.4396], ["C", 0.8333, 0.6667, 0.4396], ["C", 0.8333, 0.1667, 0.4396], ["Si", 1.0, 0.5, 0.3963], ["Si", 0.1667, 0.8333, 0.3963], ["Si", 0.0, 0.0, 0.3963], ["Si", 0.1667, 0.3333, 0.3963], ["Si", 0.3333, 0.6667, 0.3963], ["Si", 0.3333, 0.1667, 0.3963], ["Si", 0.5, 0.5, 0.3963], ["Si", 0.6667, 0.8333, 0.3963], ["Si", 0.5, 1.0, 0.3963], ["Si", 0.6667, 0.3333, 0.3963], ["Si", 0.8333, 0.6667, 0.3963], ["Si", 0.8333, 0.1667, 0.3963], ["C", 0.1667, 0.6667, 0.3819], ["C", 0.3333, 0.0, 0.3819], ["C", 0.1667, 0.1667, 0.3819], ["C", 0.3333, 0.5, 0.3819], ["C", 0.5, 0.8333, 0.3819], ["C", 0.5, 0.3333, 0.3819], ["C", 0.6667, 0.6667, 0.3819], ["C", 0.8333, 0.0, 0.3819], ["C", 0.6667, 0.1667, 0.3819], ["C", 0.8333, 0.5, 0.3819], ["C", 0.0, 0.8333, 0.3819], ["C", 0.0, 0.3333, 0.3819], ["H", 0.1667, 0.6667, 0.3574], ["H", 0.3333, 0.0, 0.3574], ["H", 0.1667, 0.1667, 0.3574], ["H", 0.3333, 0.5, 0.3574], ["H", 0.5, 0.8333, 0.3574], ["H", 0.5, 0.3333, 0.3574], ["H", 0.6667, 0.6667, 0.3574], ["H", 0.8333, 0.0, 0.3574], ["H", 0.6667, 0.1667, 0.3574], ["H", 0.8333, 0.5, 0.3574], ["H", 0.0, 0.8333, 0.3574], ["H", 0.0, 0.3333, 0.3574], ["Si", 0.0012, 0.502, 0.0004], ["Si", 0.1673, 0.8337, 0.9987], ["Si", 0.0006, 0.9978, 0.0007], ["Si", 0.1649, 0.3314, 0.9991], ["Si", 0.3314, 0.6664, 0.9997], ["Si", 0.3349, 0.1687, 0.0011], ["Si", 0.5006, 0.5013, 0.9988], ["Si", 0.6672, 0.8387, 0.9989], ["Si", 0.4993, 0.0015, 0.0001], ["Si", 0.6683, 0.3342, 0.0003], ["Si", 0.8345, 0.6671, 1.0], ["Si", 0.8353, 0.1695, 0.0001], ["C", 0.1671, 0.6677, 0.0145], ["C", 0.3336, 0.0016, 0.014], ["C", 0.1675, 0.1672, 0.0144], ["C", 0.333, 0.4988, 0.0132], ["C", 0.4995, 0.8347, 0.014], ["C", 0.5015, 0.3359, 0.0141], ["C", 0.6666, 0.6695, 0.0127], ["C", 0.8343, 0.0016, 0.0138], ["C", 0.6672, 0.1671, 0.0142], ["C", 0.8334, 0.5, 0.0146], ["C", 0.0004, 0.8325, 0.0146], ["C", 0.0013, 0.3349, 0.0141], ["Si", 0.1666, 0.6669, 0.0574], ["Si", 0.333, 0.9998, 0.0574], ["Si", 0.1669, 0.1669, 0.0576], ["Si", 0.3331, 0.4994, 0.057], ["Si", 0.4999, 0.8336, 0.0572], ["Si", 0.5002, 0.334, 0.0575], ["Si", 0.6664, 0.6673, 0.0569], ["Si", 0.8331, 0.9999, 0.0573], ["Si", 0.6667, 0.1666, 0.0574], ["Si", 0.8334, 0.4999, 0.0575], ["Si", 0.0002, 0.8329, 0.0574], ["Si", 0.0004, 0.3337, 0.0574], ["C", 0.1667, 0.5, 0.0718], ["C", 0.3333, 0.8333, 0.0718], ["C", 0.1667, 1.0, 0.0718], ["C", 0.3333, 0.3333, 0.0718], ["C", 0.5, 0.6667, 0.0718], ["C", 0.5, 0.1667, 0.0718], ["C", 0.6667, 0.5, 0.0718], ["C", 0.8333, 0.8333, 0.0718], ["C", 0.6667, 1.0, 0.0718], ["C", 0.8333, 0.3333, 0.0718], ["C", 0.0, 0.6667, 0.0718], ["C", 0.0, 0.1667, 0.0718], ["Si", 0.1667, 0.5, 0.1151], ["Si", 0.3333, 0.8333, 0.1151], ["Si", 0.1667, 1.0, 0.1151], ["Si", 0.3333, 0.3333, 0.1151], ["Si", 0.5, 0.6667, 0.1151], ["Si", 0.5, 0.1667, 0.1151], ["Si", 0.6667, 0.5, 0.1151], ["Si", 0.8333, 0.8333, 0.1151], ["Si", 0.6667, 1.0, 0.1151], ["Si", 0.8333, 0.3333, 0.1151], ["Si", 0.0, 0.6667, 0.1151], ["Si", 0.0, 0.1667, 0.1151], ["C", 0.1667, 0.6667, 0.1296], ["C", 0.3333, 0.0, 0.1296], ["C", 0.1667, 0.1667, 0.1296], ["C", 0.3333, 0.5, 0.1296], ["C", 0.5, 0.8333, 0.1296], ["C", 0.5, 0.3333, 0.1296], ["C", 0.6667, 0.6667, 0.1296], ["C", 0.8333, 0.0, 0.1296], ["C", 0.6667, 0.1667, 0.1296], ["C", 0.8333, 0.5, 0.1296], ["C", 0.0, 0.8333, 0.1296], ["C", 0.0, 0.3333, 0.1296], ["Si", 0.1667, 0.6667, 0.1727], ["Si", 0.3333, 0.0, 0.1727], ["Si", 0.1667, 0.1667, 0.1727], ["Si", 0.3333, 0.5, 0.1727], ["Si", 0.5, 0.8333, 0.1727], ["Si", 0.5, 0.3333, 0.1727], ["Si", 0.6667, 0.6667, 0.1727], ["Si", 0.8333, 0.0, 0.1727], ["Si", 0.6667, 0.1667, 0.1727], ["Si", 0.8333, 0.5, 0.1727], ["Si", 0.0, 0.8333, 0.1727], ["Si", 0.0, 0.3333, 0.1727], ["C", 1.0, 0.5, 0.187], ["C", 0.1667, 0.8333, 0.187], ["C", 0.0, 0.0, 0.187], ["C", 0.1667, 0.3333, 0.187], ["C", 0.3333, 0.6667, 0.187], ["C", 0.3333, 0.1667, 0.187], ["C", 0.5, 0.5, 0.187], ["C", 0.6667, 0.8333, 0.187], ["C", 0.5, 1.0, 0.187], ["C", 0.6667, 0.3333, 0.187], ["C", 0.8333, 0.6667, 0.187], ["C", 0.8333, 0.1667, 0.187], ["Si", 1.0, 0.5, 0.2303], ["Si", 0.1667, 0.8333, 0.2303], ["Si", 0.0, 0.0, 0.2303], ["Si", 0.1667, 0.3333, 0.2303], ["Si", 0.3333, 0.6667, 0.2303], ["Si", 0.3333, 0.1667, 0.2303], ["Si", 0.5, 0.5, 0.2303], ["Si", 0.6667, 0.8333, 0.2303], ["Si", 0.5, 1.0, 0.2303], ["Si", 0.6667, 0.3333, 0.2303], ["Si", 0.8333, 0.6667, 0.2303], ["Si", 0.8333, 0.1667, 0.2303], ["C", 0.1667, 0.6667, 0.2447], ["C", 0.3333, 0.0, 0.2447], ["C", 0.1667, 0.1667, 0.2447], ["C", 0.3333, 0.5, 0.2447], ["C", 0.5, 0.8333, 0.2447], ["C", 0.5, 0.3333, 0.2447], ["C", 0.6667, 0.6667, 0.2447], ["C", 0.8333, 0.0, 0.2447], ["C", 0.6667, 0.1667, 0.2447], ["C", 0.8333, 0.5, 0.2447], ["C", 0.0, 0.8333, 0.2447], ["C", 0.0, 0.3333, 0.2447], ["H", 0.1667, 0.6667, 0.2692], ["H", 0.3333, 0.0, 0.2692], ["H", 0.1667, 0.1667, 0.2692], ["H", 0.3333, 0.5, 0.2692], ["H", 0.5, 0.8333, 0.2692], ["H", 0.5, 0.3333, 0.2692], ["H", 0.6667, 0.6667, 0.2692], ["H", 0.8333, 0.0, 0.2692], ["H", 0.6667, 0.1667, 0.2692], ["H", 0.8333, 0.5, 0.2692], ["H", 0.0, 0.8333, 0.2692], ["H", 0.0, 0.3333, 0.2692], ["O", 0.3405, 0.1801, 0.9623], ["N", 0.8927, 0.7286, 0.897], ["N", 0.6289, 0.9365, 0.7848], ["Hf", 0.6055, 0.0874, 0.7541], ["Sc", 0.8217, 0.3185, 0.6899], ["Sc", 0.3393, 0.8686, 0.6953], ["O", 0.2708, 0.9456, 0.7295], ["N", 0.1198, 0.2692, 0.8463], ["Hf", 0.332, 0.9289, 0.9271], ["Hf", 0.7817, 0.4102, 0.811], ["Sc", 0.6877, 0.9836, 0.6924], ["O", 0.5327, 0.2001, 0.7301], ["O", 0.0005, 0.5027, 0.9627], ["O", 0.2501, 0.7355, 0.7871], ["O", 0.492, 0.4866, 0.6631], ["O", 0.641, 0.4218, 0.8964], ["O", 0.1771, 0.7634, 0.9017], ["O", 0.9994, 0.4962, 0.665], ["O", 0.1461, 0.9343, 0.783], ["Hf", 0.9319, 0.1221, 0.8686], ["Hf", 0.4469, 0.2227, 0.8664], ["O", 0.947, 0.4915, 0.9069], ["N", 0.6636, 0.321, 0.6665], ["Hf", 0.2759, 0.9083, 0.8169], ["Hf", 0.289, 0.421, 0.8724], ["Hf", 0.9765, 0.6608, 0.6917], ["O", 0.169, 0.6758, 0.7154], ["O", 0.3346, 0.6632, 0.9627], ["O", 0.1099, 0.3933, 0.7788], ["O", 0.8353, 0.1759, 0.9624], ["N", 0.4957, 0.8639, 0.9091], ["Sc", 0.6692, 0.0339, 0.9342], ["Hf", 0.5152, 0.3352, 0.9352], ["Sc", 0.7846, 0.3492, 0.8803], ["Hf", 0.5506, 0.756, 0.759], ["O", 0.1694, 0.3446, 0.664], ["N", 0.7183, 0.9949, 0.8504], ["O", 0.3349, 0.6789, 0.6642], ["Hf", 0.5795, 0.6402, 0.6951], ["O", 0.1504, 0.3133, 0.9613], ["Hf", 0.0691, 0.8767, 0.8726], ["O", 0.4366, 0.906, 0.8408], ["O", 0.302, 0.6087, 0.8524], ["O", 0.1579, 0.819, 0.6654], ["O", 0.8715, 0.4802, 0.7181], ["O", 0.517, 0.6217, 0.894], ["N", 0.2899, 0.2582, 0.7842], ["Sc", 0.5061, 0.3108, 0.6945], ["O", 0.9576, 0.5621, 0.783], ["N", 0.4057, 0.5905, 0.7223], ["O", 0.4761, 0.145, 0.9088], ["Hf", 0.1328, 0.7699, 0.7547], ["O", 0.7706, 0.2271, 0.787], ["O", 0.0076, 0.1473, 0.9102], ["O", 0.9499, 0.0479, 0.7862], ["O", 0.1184, 0.7516, 0.843], ["Sc", 0.9522, 0.2132, 0.7567], ["Sc", 0.1171, 0.5423, 0.8073], ["O", 0.6284, 0.7113, 0.8412], ["Hf", 0.7009, 0.6179, 0.8762], ["O", 0.7825, 0.1593, 0.7249], ["O", 0.1682, 0.4551, 0.9024], ["N", 0.723, 0.7265, 0.7782], ["Sc", 0.9952, 0.3432, 0.9327], ["Sc", 0.4907, 0.6897, 0.9366], ["Hf", 0.9914, 0.6713, 0.9351], ["O", 0.6568, 0.8191, 0.6635], ["N", 0.9632, 0.9641, 0.8478], ["O", 0.7519, 0.5549, 0.8372], ["Sc", 0.3443, 0.1353, 0.757], ["Sc", 0.7809, 0.8888, 0.8166], ["O", 0.7119, 0.8304, 0.7224], ["O", 0.3198, 0.1758, 0.666], ["O", 0.6585, 0.332, 0.9627], ["O", 0.8069, 0.1987, 0.9014], ["Hf", 0.1407, 0.1297, 0.8164], ["O", 0.659, 0.8516, 0.9607], ["N", 0.1717, 0.831, 0.9598], ["O", 0.3141, 0.2624, 0.7225], ["O", 0.8415, 0.6611, 0.963], ["O", 0.8317, 0.6682, 0.6641], ["O", 0.3397, 0.3024, 0.9041], ["O", 0.4509, 0.0597, 0.7874], ["O", 0.5, 0.0082, 0.962], ["Hf", 0.5111, 0.7955, 0.8663], ["O", 0.4249, 0.5735, 0.7849], ["O", 0.6287, 0.5112, 0.7167], ["N", 0.6363, 0.4191, 0.7834], ["O", 0.9904, 0.0717, 0.7264], ["Hf", 0.2874, 0.4066, 0.7558], ["O", 0.0128, 0.0189, 0.6645], ["Sc", 0.7742, 0.5461, 0.7501], ["Hf", 0.6221, 0.0674, 0.8217], ["Hf", 0.5712, 0.5328, 0.8082], ["O", 0.5171, 0.9096, 0.7248], ["O", 0.5029, 0.4988, 0.9601], ["Hf", 0.1405, 0.1818, 0.6933], ["O", 0.8266, 0.1543, 0.6641], ["O", 0.011, 0.9998, 0.9636], ["O", 0.9555, 0.4444, 0.8437], ["O", 0.1865, 0.0039, 0.9084], ["O", 0.4541, 0.4057, 0.8472], ["O", 0.1131, 0.3407, 0.7219], ["N", 0.9524, 0.7528, 0.7318], ["Hf", 0.154, 0.1397, 0.9356], ["Hf", 0.8907, 0.8854, 0.7504], ["N", 0.6326, 0.2477, 0.8442], ["Sc", 0.216, 0.5263, 0.6956], ["Sc", 0.1171, 0.5881, 0.8762], ["N", 0.2694, 0.0661, 0.8434], ["O", 0.5116, 0.9876, 0.6657]]}, "definitions": "The barrier for holes is the channel's valence edge less the insulator's, and that for electrons is the insulator's conduction edge less the channel's. By our own rule, the glass's valence edge passes over one filled level for every 20 anions, which in oxides usually puts it 0.2 to 0.7 eV under the highest, and with nitrogen can put it further. Its conduction edge passes over up to as many empty levels that are spread over fewer than ten atoms.", "run_times": ["r²SCAN and HSE06 on the channel's crystal (8 atoms): 8 s on 16 vCPUs (Intel Xeon).", "melt, quench and vibrations of the glass with PET-MAD, 6 runs (105 atoms): 1,985 to 2,296 s each on 4 vCPUs (AMD EPYC).", "r²SCAN relaxation of the glass in the DFT code, 6 runs (105 atoms): 165 to 854 s each on 16 vCPUs (AMD EPYC, Intel Xeon).", "levels of the glass in the DFT code, once with HSE06 and twice with dielectric-dependent PBE0, 6 runs (105 atoms): 443 to 799 s each on 16 vCPUs (AMD EPYC, Intel Xeon).", "melt and quench of the insulator on the channel with PET-MAD, 10 runs (279 atoms): 858 to 1,292 s each on 16 vCPUs (AMD EPYC, Intel Xeon).", "r²SCAN relaxation of the stack in the DFT code, 10 runs (375 atoms): 263 to 704 s each on 16 vCPUs (AMD EPYC, Intel Xeon)."]}